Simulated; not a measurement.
{"formula": "Y4Co3Cu", "space_group": "Pmm2", "property": "altermagnetism and spin splitting", "method": {"name": "r²SCAN", "program": "dft", "known_error": "Its classing of a given order agreed with a second analysis for all 137 antiferromagnets in our tests, so it is as sure as the calculated order and structure."}, "notes": ["The remaining notes are on the crystal's structure and ground state.", "r²SCAN puts the magnetic metals Cr, Fe and Co too low in energy beside many of their compounds, so one that has been made can seem unstable, most of all where that element is among its competing phases.", "r²SCAN can give a metal moments that are too large, or that the real one lacks, and can choose the wrong order."], "caution": "The crystal's structure or ground state is in some doubt; see the notes after the results.", "values": {"is_altermagnet": false, "largest_spin_moment_within_a_sphere_μB": 1.52}, "structure": {"cell": {"a": 3.92, "b": 4.054, "c": 10.605}, "sites": [["Y", "1a", 0, 0, 0], ["Y", "1b", 0, 0.5, 0.4975], ["Y", "1c", 0.5, 0, 0.2858], ["Y", "1d", 0.5, 0.5, 0.7797], ["Co", "1a", 0, 0, 0.6945], ["Co", "1b", 0, 0.5, 0.208], ["Co", "1c", 0.5, 0, 0.59], ["Cu", "1d", 0.5, 0.5, 0.0742]], "relaxed_in": "r²SCAN", "starting_structure": "a calculated one from the Alexandria database"}, "ground_state": {"method": "r²SCAN", "program": "dft", "energy_above_hull_meV_per_atom": 54, "magnetic_order": "antiferromagnetic"}, "notes_on_the_results": {"notes": ["In the calculated order, spins are parallel out to 3.92 Å, and opposed in all of the Co1–Co1 pairs at 4.05 Å and in all of the Co2–Co2 pairs at 4.05 Å. An element's sites are numbered as they come in the structure. The real crystal's pattern can be another.", "It isn't an altermagnet, since a translation takes one spin's atoms to the other's, which makes the two spins' bands the same at every k-point. None of the orders that were searched is one.", "The remaining notes are on the crystal's structure and ground state.", "In its magnetic order, a distortion shifts atoms by up to 0.03 Å, which is averaged out in the structure that is given."]}}